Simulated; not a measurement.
{"formula": "Na2SnO3", "space_group": "C2/c", "property": "surface energy and band edges", "of": {"face": "(1 0 1)", "termination": "O, with Na2SnO at 0.19 Å beneath it as cut"}, "method": {"name": "r²SCAN on a slab, with HSE06 for the band edges that are marked so", "program": "dft", "known_error": "In our tests on ten faces, ionisation energies were on average 0.4 eV off in HSE06 and 0.8 in r²SCAN, and up to 1.1 and 1.7 too low (MgO), and seven faces' affinities 0.3 and 0.4 eV off on average, and up to 0.9 and 1.2; the surface energy is untested."}, "notes": ["The band edges are the crystal's own, and leave out the face's states in the gap.", "The cut breaks 12.7 Na–O (2.32 to 2.50 Å) and 6.3 Sn–O (2.10 to 2.11 Å) bonds per nm², for the two new faces together.", "The slab is bare and stoichiometric. A learned potential (PET-OMat) chose its cut and starting positions, from which r²SCAN relaxed it, with its middle held. A reconstruction may have been missed.", "The values leave out spin–orbit coupling.", "The remaining notes are on the crystal's structure and ground state.", "The gap in r²SCAN is typically 20 to 30% too narrow, by our tests."], "values": {"surface_energy_J_per_m2": 0.81, "ionisation_energy_eV": 5.74, "electron_affinity_eV": 2.31, "ionisation_energy_hse06_eV": 6.42, "electron_affinity_hse06_eV": 2.03, "gap_at_face_eV": 2.86, "filled_surface_states_above_valence_top_eV": 0.38, "empty_surface_states_below_conduction_bottom_eV": 0.18, "tensile_surface_stress_averaged_over_directions_N_per_m": 1.4, "outer_atoms_move_out_from_slab_middle_A": {"O": 0.02}}, "structure": {"cell": {"a": 5.53, "b": 9.587, "c": 11.031, "beta": 99.8}, "sites": [["Na", "4c", 0.25, 0.25, 0], ["Na", "4e", 0, 0.5853, 0.25], ["Na", "8f", 0.2369, 0.4212, 0.4998], ["Sn", "4e", 0, 0.2511, 0.25], ["Sn", "4e", 0, 0.9184, 0.25], ["O", "8f", 0.0954, 0.0847, 0.1438], ["O", "8f", 0.1472, 0.4009, 0.1431], ["O", "8f", 0.1488, 0.2304, 0.6444]], "relaxed_in": "r²SCAN", "starting_structure": "a calculated one from the Materials Cloud three-dimensional crystals database, as copied in the data set Massive Atomic Diversity", "slab": {"atoms": 192, "thickness_A": 18.3, "surface_cell": {"a": 9.59, "b": 13.15, "gamma": 90.0}}}, "ground_state": {"method": "r²SCAN", "program": "dft", "energy_above_hull_meV_per_atom": 0, "magnetic_order": "none"}, "run_times": {"this_property": ["The learned potential PET-OMat, first guess at the structure, which DFT may not use (24 atoms): 10 s on 4 vCPUs (Intel Xeon).", "The learned potential PET-OMat, screening and relaxations of candidate slabs, 4 runs: from 95 s (at most 128 atoms, 1 face) to 4.7 min (at most 128 atoms, 16 faces) on 16 vCPUs, summing to 12 min.", "r²SCAN relaxation in a fixed cell, 6 runs (cell with vacuum): from 11 s (48 atoms, 6 k-points, 5 steps) to 2.6 min (192 atoms, 4 k-points, 4 steps) on 16 vCPUs, summing to 6.2 min.", "r²SCAN single point, 12 runs: from 6 s (48 atoms, 6 k-points, cell with vacuum) to 2.5 min (192 atoms, 6 k-points, cell with vacuum) on 16 vCPUs, summing to 8.5 min.", "r²SCAN single point with band energies, 3 runs (cell with vacuum): from 98 s (96 atoms, 12 k-points, bands at 22 k-points) to 3.1 min (192 atoms, 6 k-points, bands at 12 k-points) on 16 vCPUs, summing to 6.7 min.", "r²SCAN single point with band energies, 2 runs (24 atoms, bands at 1 k-point): 11 s (24 k-points) and 23 s (30 k-points) on 4 vCPUs (Intel Xeon).", "HSE06 single point with band energies (24 atoms, 24 k-points, bands at 3 k-points): 35 s on 16 vCPUs (Intel Xeon).", "HSE06 single point, 3 runs (cell with vacuum): from 2.1 min (48 atoms, 6 k-points) to 3.9 min (120 atoms, 2 k-points) on 16 vCPUs (Intel Xeon), summing to 9.7 min.", "Together these used 12 vCPU-hours.", "These runs were for 3 cuts of its faces together."]}}